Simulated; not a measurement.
{"formula": "HoRh", "space_group": "Pm-3m", "property": "a structure, formation energy and energy above competing phases from up to four learned potentials", "method": {"name": "a look by learned potentials, starting from the crystal as relaxed in r²SCAN", "program": "UPET 0.3.1; MACE 0.3.16; ASE 3.30", "run_in": "the learned potential PET-OMat", "as_run": ["Learned potentials relaxed the crystal again, with its symmetry kept, so the structure and all values here come from their relaxations and not from DFT's. They give no moments and no gap. This is PET-OMat's structure."], "in_general": "Up to four learned potentials, and not DFT, relax the crystal, its elements and its likeliest competing phases: PET-MAD 1.6 and PET-OMATPES, which learned r²SCAN, and PET-OMat and MACE-MPA-0, which learned PBE. The first that suits it gives the values. None has dispersion or tells magnetic orders apart. For nine in ten dense, nonmagnetic crystals, volume was within 1% of r²SCAN's, and energy above competing phases within 25 meV per atom. ASE relaxes each structure, and our own scripts compare their energies. A gas is taken as a solid, with a fixed correction to r²SCAN's gas in the potentials that learned that functional.", "caveats": ["PET-OMat learned PBE, so this tool's usual accuracy against r²SCAN doesn't hold here. In our tests its volumes were typically 2% larger than r²SCAN's, and its formation energies up to 0.3 eV per atom higher, though most of that cancelled in the energy above competing phases.", "Our PAW files hold the 4f electrons of Ho in the core, as those of a trivalent ion, so its 4f moments and levels are left out unless a method treats that shell by name."]}, "notes": ["potential | learned from | space group | volume (Å³ per atom) | formation energy (eV per atom) | height above the lowest mixture (meV per atom)", "PET-MAD is left out, since it didn't learn Ho soundly. PET-OMATPES is left out, since it learned Ho with 4f in the valence, where our DFT holds it in the core.", "PET-OMat learned PBE, so this tool's usual accuracy against r²SCAN doesn't hold here. In our tests its volumes were typically 2% larger than r²SCAN's, and its formation energies up to 0.3 eV per atom higher, though most of that cancelled in the energy above competing phases.", "Fixed settings of the potentials' relaxations of a crystal and its competing phases, unless a run says otherwise: BFGS moves the atoms and the cell together, in steps of up to 0.15 Å, until the forces are under 0.003 eV/Å or ten energies in a row lie within 0.04 meV per atom. It stops after 300 steps, or fewer in a cell of over 20 atoms, and has then settled only if its energy moved by under 2 meV per atom in the last fifth of those steps."], "structure": {"cell": {"a": 3.38}, "sites": [["Ho", "1a", 0, 0, 0], ["Rh", "1b", 0.5, 0.5, 0.5]], "relaxed_in": "r²SCAN", "starting_structure": "a measured one from the Crystallography Open Database"}, "values": {"volume_in_a_learned_potential_at_its_own_relaxed_structure_in_Å³_per_atom": 19.83, "formation_energy_in_a_learned_potential_at_its_own_relaxed_structures_in_eV_per_atom": -0.882, "energy_above_competing_phases_in_a_learned_potential_at_its_own_relaxed_structures_in_meV_per_atom": -85}, "notes_on_the_results": {"notes": ["Learned potentials relaxed the crystal again, with its symmetry kept, so the structure and all values here come from their relaxations and not from DFT's. They give no moments and no gap. This is PET-OMat's structure.", "Relaxed HoRh: space group Pm-3m, 2 atoms in the primitive cell, 19.83 Å³ per atom, 11.21 g/cm³", "{\"group\": \"Pm-3m\", \"cell\": {\"a\": 3.41}, \"sites\": [[\"Ho\", \"1a\", 0, 0, 0], [\"Rh\", \"1b\", 0.5, 0.5, 0.5]]}", "Neighbours: Ho has 8 Rh at 2.95 Å and 6 Ho at 3.41 Å. Rh has 8 Ho at 2.95 Å and 6 Rh at 3.41 Å.", "PET-OMat | PBE | Pm-3m | 19.83 | −0.882 | −85", "MACE-MPA-0 | PBE | Pm-3m | 19.81 | −0.916 | −94", "Each potential's energies are on its own scale. It relaxed the elements too, and the listed phases that were likeliest to compete: 4 compounds of other formulas. In PET-OMat the energy above these competing phases is −85 meV per atom, which is the height above the mixture.", "In PET-OMat, the lowest mixture is 75% Ho₅Rh₄ (structure by analogy, space group Pnma) and 25% HoRh₂ (from the Materials Project, space group Fd-3m), by atoms. In MACE-MPA-0, it is 79% Ho₆Rh₅ (from Alexandria, space group Cmmm) and 21% HoRh₂ (from the Materials Project, space group Fd-3m), by atoms.", "Relaxing the crystal took 3 steps in PET-OMat and 2 steps in MACE-MPA-0."]}, "run_times": {"this_calculation": ["The learned potentials MACE-MPA-0 and PET-OMat, relaxation in each, 8 runs: from 8 s (2 atoms) to 21 s (36 atoms) on 4 vCPUs (AMD EPYC), summing to 93 s.", "The learned potentials MACE-MPA-0, PET-MAD, PET-OMat and PET-OMATPES, relaxation in each (1 atom): 22 s on 4 vCPUs (AMD EPYC).", "Together these used 7.7 vCPU-minutes."]}}